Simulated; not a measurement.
{"formula": "Ba4Sn3O10", "space_group": "I4/mmm", "property": "point defect", "of": {"defect": "Ni on Sn's site", "site": ["Sn", "2a", 0, 0, 0]}, "method": {"name": "r²SCAN supercell at one k-point, searched from several starting structures in PBEsol, corrected for its size, and set against HSE06's band edges", "program": "VASP 6.6.1, with our DFT code for the band edges and the permittivity, and pydefect 0.10.1 for the correction", "known_error": "Twenty-nine levels of Ti to Cu, nearly all in tetrahedral semiconductors, were 0.2 eV from measured ones on average, but both in gaps of over 3.5 eV were 0.8 too high; formation energies were 0.5 eV off for Schottky and Frenkel pairs, nearly all in halides, and a like calculation of neutral oxygen vacancies was 0.8 eV off."}, "notes": ["Only the nearest neighbours are listed, so longer bonds may be left out.", "The remaining notes are on the crystal's structure and ground state.", "The gap of an oxide of Zn, Cd, In or tetravalent Sn in r²SCAN is often half the real one."], "caution": "Some of these results are doubtful; see the notes after them.", "values": {"stable_charges": null, "transition_levels": null, "formation_energy_with_fermi_level_at_valence_band_top_eV": null, "formation_energy_with_fermi_level_in_mid_gap_eV": null}, "structure": {"cell": {"a": 4.143, "c": 29.83}, "sites": [["Ba", "4e", 0, 0, 0.2969], ["Ba", "4e", 0, 0, 0.4313], ["Sn", "2a", 0, 0, 0], ["Sn", "4e", 0, 0, 0.1387], ["O", "4c", 0, 0.5, 0], ["O", "4e", 0, 0, 0.0692], ["O", "4e", 0, 0, 0.2078], ["O", "8g", 0, 0.5, 0.1379]], "relaxed_in": "r²SCAN", "starting_structure": "a calculated one from the Alexandria database"}, "ground_state": {"method": "r²SCAN", "program": "our DFT code", "energy_above_hull_meV_per_atom": 0, "magnetic_order": "none"}, "notes_on_the_results": {"notes": ["Charges from +4 to −4 were calculated, in a supercell of 85 atoms whose images lie 9.3 Å apart. There, at one mean-value k-point, away from Γ, VASP relaxed 42 defect structures with PBEsol, and then, with r²SCAN, the best at each charge that the defect held. A relaxation stops, often at its first step in the second functional, once it is predicted to gain under 4 meV more in the first or 8 meV in the second, and that gain is counted. One that runs out of steps may have up to 50 meV left. The size correction (after Kumagai and Oba) uses a static permittivity of 14.9 to 18.6 by axis. Of two sites it is on the one that is lowest at a charge of −2, by 0.10 eV in PBEsol. Its other charges were started only there, and on another site its levels may differ.", "The band edges are HSE06's, by our DFT code, 3.1 eV apart. Aligned by the mean electrostatic potential, HSE06's valence-band top lies 0.82 eV below r²SCAN's, and its conduction-band bottom 0.14 eV above r²SCAN's, whose gap is 2.17 eV with the supercell's settings. These values leave out spin–orbit coupling, which hardly changes the ground state's gap. Unless it is said below, a deep level stays put while those edges move, so its depth changes by that edge's shift.", "The defect's levels aren't settled, since at a charge of −3 a run didn't finish or didn't settle.", "The study goes on without counting those runs of the defect, so none of the numbers below is settled. That leaves no calculated state at a charge of −3, though one there may be stable. It may lie far lower, so any formation energy below may be far too high, and any charge beyond those that were calculated is a guess. As the Fermi level rises through the gap, the defect's charge goes from +2 to +1, then 0, then −1, then −2. (+2/+1) lies 0.38 eV above the valence-band top and 2.74 eV below the conduction-band bottom. (+1/0) lies 0.84 eV above the valence-band top and 2.29 eV below the conduction-band bottom. (0/−1) lies 1.62 eV above the valence-band top and 1.51 eV below the conduction-band bottom. (−1/−2) lies 1.75 eV above the valence-band top and 1.38 eV below the conduction-band bottom. But one of the defect's orbitals is on the border between those that move with their band edge and those that don't, which leaves its level (+2/+1) unsettled.", "At a charge of −2, with two unpaired electrons and 83% of the atoms' spin on one Ni, it has 6 O at 2.11 Å, where Sn had 6 O at 2.07 Å. At a charge of −1, with one unpaired electron and 76% of the atoms' spin on one Ni, it has 6 O at 1.97 to 2.10 Å, where Sn had 6 O at 2.07 Å. At a charge of 0, it has 6 O at 1.98 Å, where Sn had 6 O at 2.07 Å. At a charge of +1, with one unpaired electron and 44% of the atoms' spin on four O, it has 6 O at 1.94 to 1.98 Å, where Sn had 6 O at 2.07 Å. At a charge of +2, it has 6 O at 1.87 to 1.97 Å, where Sn had 6 O at 2.07 Å, and lies 0.3 Å off the site, and 2 O atoms have moved 0.7 Å off their sites, and two O have formed a bond of 1.47 Å.", "Formation energy, not settled: 1.94 eV with the Fermi level in mid-gap (0.71 eV at the valence-band top and −0.95 eV at the conduction-band bottom), under the conditions of growth that favour the defect most, with chemical potentials, counted from the elements at 0 K, of −1.60 eV for Ni and −4.13 eV for Sn, in equilibrium with solid Ba₃Sn₂O₇ from the Materials Project and solid BaNiO₃ from the Materials Project. Where the energy is below zero, the defect would form until it had moved the Fermi level.", "At a charge of −1 the defect can capture a hole from the valence-band top, which frees 1.62 eV. Its luminescence isn't settled, since its levels aren't, so these numbers are only for information. The atoms then move, by 1.8 amu^½ Å in mass-weighted distance, and give 0.66 eV to phonons, so the emission peaks at 0.96 eV. Of that relaxation, 0.25 eV is the correction for the cell's size, mostly for the ions' polarisation beyond it. The motion and its forces are only those within the cell. By the forces that set off that motion, the phonons' mean energy is 59 meV, and so the Huang–Rhys factor is 11. That makes the band 0.46 eV wide at half its height in the cold, and 0.51 eV at 300 K. The two states' parabolas cross 0.35 eV up, which is the classical barrier to capture without light. Any error in HSE06's gap passes into these energies.", "At a charge of −3 at least one starting structure didn't settle, or rearranged the whole cell, and is left out. Where Ni has a partly filled d or f shell, its levels are less sure, since r²SCAN misplaces such a shell. The spin isn't settled, since with three unpaired electrons the charge of −1 lies only about 0.08 eV higher than with one."]}, "run_times": {"this_property": ["Our DFT code, r²SCAN single point (17 atoms, 49 k-points): 8 s on 4 vCPUs (AMD EPYC).", "Our DFT code, HSE06 single point with band energies (17 atoms, 49 k-points, bands at 2 k-points): 71 s on 16 vCPUs (AMD EPYC).", "Our DFT code, r²SCAN single point with band energies (17 atoms, 81 k-points, bands at 4 k-points): 13 s on 4 vCPUs (AMD EPYC).", "Our DFT code, r²SCAN DFPT Γ-point phonons, permittivity and Born charges with their ground state (17 atoms, 81 k-points, further k-points of its own for the field's response): 46 s on 16 vCPUs (AMD EPYC).", "pydefect, finite-size charge corrections, 49 runs: 2 to 3 s each on 4 vCPUs, summing to 1.8 min.", "Its runs, timed or not, include those on the perfect crystal, and any on an element, but not those behind its hull of competing phases."]}}